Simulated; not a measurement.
{"formula": "La2Te2S", "space_group": "Cmc2_1", "property": "band gap under pressure", "method": {"name": "r²SCAN+rVV10, from cells of slightly less and more volume with the shape and atoms relaxed, at 0 K", "program": "dft", "known_error": "In our tests of r²SCAN on nine mostly stiff crystals without moments, the gap's dE/d ln V was on average 1.0 eV from the measured one and its dE/dP 7 meV per GPa, though a soft crystal's error per GPa can be many times that."}, "notes": ["The slopes leave out spin–orbit coupling, which can change them.", "The remaining notes are on the crystal's structure and ground state.", "The gap in r²SCAN+rVV10 is typically 20 to 30% too narrow, by our tests.", "With spin–orbit coupling a gap in r²SCAN+rVV10 is usually too narrow, so it needn't be nearer the real one than the gap without."], "values": {"gap_slope_with_pressure_meV_per_GPa": -57.6, "gap_slope_with_log_volume_eV": 2.91, "least_direct_gap_slope_with_log_volume_eV": 2.91, "hydrostatic_bulk_modulus_GPa": 50.6}, "structure": {"cell": {"a": 4.541, "b": 17.77, "c": 8.223}, "sites": [["La", "4a", 0, 0.0514, 0], ["La", "4a", 0, 0.3228, 0.0772], ["Te", "4a", 0, 0.3023, 0.4709], ["Te", "4a", 0, 0.4501, 0.8037], ["S", "4a", 0, 0.0955, 0.6607]], "relaxed_in": "r²SCAN+rVV10", "starting_structure": "a calculated one from the Alexandria database"}, "ground_state": {"method": "r²SCAN+rVV10", "program": "dft", "energy_above_hull_meV_per_atom": 41, "band_gap_eV": 1.52, "band_gap_with_spin_orbit_eV": 1.36, "magnetic_order": "none"}, "notes_on_the_results": {"notes": ["With 2% less and more volume (steps of 0.02 in ln V), and the shape and atoms relaxed, the pressure changes by +1.05 and −0.97 GPa, which is a bulk modulus of 50.6 GPa. Each 1% of volume changes a by 0.25%, b by 0.26% and c by 0.49%.", "The r²SCAN+rVV10 gap changes by −59 meV when squeezed and by +57 meV when stretched, so dE/d ln V is 2.91 eV and dE/dP is −57.6 meV per GPa.", "The gap stays direct, so the least direct gap has nearly the same slope."]}, "run_times": {"this_property": ["r²SCAN+rVV10 relaxation in a fixed cell, 8 runs (10 atoms, 144 k-points): from 10 s (1 step) to 37 s (4 steps) on 16 vCPUs (AMD EPYC), summing to 2.6 min.", "r²SCAN+rVV10 single point with band energies, 3 runs (10 atoms, 36 k-points, bands at 30 k-points): 20 to 22 s each on 4 vCPUs (AMD EPYC), summing to 62 s.", "Together these used 47 vCPU-minutes."]}}